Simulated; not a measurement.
{"step": "SiHCl3* → SiHCl2* + Cl*", "covered_by": "CH2CHCH2*, 6 in the cell, or 3.8 a nm²", "face": "PtSi(011)", "about": "Part of a network of reactions for the thermal atomic layer deposition of PtSi on itself. The slab was cut from the crystal at rev-vdW-DF2's lattice (a = 5.657, b = 3.626, c = 5.967 Å), and is 8.2 Å thick, with its lowest 50% of atoms held and Si outermost. In rev-vdW-DF2 it had the lowest surface energy of 37 endings of 9 low-index faces that aren't polar, each in its smallest cell, at chemical potentials midway between those of the film's equilibria with its two neighbouring solids. In rev-vdW-DF2's tests of this slab with Cl, CO and an adatom, a finer k-mesh than the energies' moved an energy of adsorption by up to 0.02 eV (1.4%), and more held layers by 0.11 eV (9.7%), where the percentages are of those energies' mean size.", "method": "Plane-wave PAW DFT in our DFT code. rev-vdW-DF2 made the structures and vibrations, from starts that learned potentials proposed, and r²SCAN+rVV10, optB88-vdW and RPBE are single points on those structures. optB88-vdW is close kin to rev-vdW-DF2, so their agreement shows little. RPBE has no dispersion, so it binds large fragments too weakly, to the slab and to each other. A star marks what is adsorbed. Energies are electronic, with no zero-point energy unless they say so. PET-MAD ran with D3 dispersion. The slab is Pt48Si48, with its lowest 48 atoms held, in a cell of 1.58 nm² by 27.5 Å, with a dipole correction. Its k-mesh is 2×2 shifted for structures and 2×2 shifted for energies, which are extrapolated from a Gaussian smearing of 0.2 eV. Each energy had a search for lower electronic states. rev-vdW-DF2's also tested for a magnet, and the other methods have spin only where it found one. In a bond or a structure the slab's atoms are marked (s) and the layer's (l), and z is from the slab's highest atom under the layer alone. Atoms count as bonded within 1.22 times the sum of their covalent radii plus 0.1 Å, and hollows of different stacking aren't told apart. Wavenumbers are with the slab held still, so by the reduced mass the stretch of a bond to one of its atoms is too low, by up to about half where that atom is much the lighter. The layer is held still too, so the stretch of a heavy atom's bond to one of its light atoms can be several times too low. The layer's copies are spectators, and whatever the equation names is added to them. Every structure has that same count, which stay whole on the slab but are arranged anew, and its energy is taken against the layer alone, as its own search arranged it, which needn't be the lowest way. What is added can squeeze the spectators into the rest of a small cell, which can cost more than on a wide face at this coverage. Only a metal atom that is added, bare or in a complex, may bond to spectators, and not if one of its ligands is their like. Any other bond to one counts as another species, and so as another step. Whether such a layer would form, or last at a process's temperature, isn't tested here. Each reactant and product is at its lowest found, in a cell of its own with the whole layer. But SiHCl3* was sought by landing the free molecule, so a lower form may lie behind a barrier. A path may pass through such a form, and the values still count from the given one.", "the_layer_alone_in_rev-vdW-DF2": {"copies_by_their_bonds": {"C to 1 Si": 4, "C to 1 Pt; C to 1 Si (×2)": 2}}, "search": "The learned potential PET-MAD began 18 scans and 40 guesses with the bonds half made, tried tops in 96 further arrangements of the spectators, and refined the lowest. DFT tried 2 of its lowest paths, and a lower one may exist. Moves between sites, of the spectators too, are taken to be faster than the step.", "known_errors": ["Against 15 barriers of small molecules on Ru, Rh, Ir and NiAl, derived from measurements (three are those of functionals that match molecular beams, one of them RPBE), the mean absolute error was 0.41 eV (46% of the mean size) in rev-vdW-DF2, 0.50 (55%) in r²SCAN+rVV10, 0.35 (39%) in optB88-vdW and 0.16 (18%) in RPBE. On average rev-vdW-DF2 put the 7 from the gas 0.56 eV (77%) too low, the 5 splittings on the surface 0.29 eV (31%) too low and the 3 recombinations 0.28 eV (22%) too high. In rev-vdW-DF2, 29 differences between them of over 0.2 eV (0.87 on average) were 58% off, and 86% had the right sign. So rev-vdW-DF2 missed our pass mark (0.2 eV and 25%, with differences under 50% off and 85% right in sign). RPBE met it. Trends between faces are barely tested. No measured case had a halogen, a precursor or a large ligand, or was on Mo or a silicide.", "That check is of clean faces. Among spectators only two values were checked, water's binding among O on Ru and CO's barrier to burning among O on Rh (with 0.44 of a layer, against the measured 0.5), and the mean absolute error was 0.18 eV (20% of the mean size) in rev-vdW-DF2, 0.33 (37%) in r²SCAN+rVV10, 0.18 (21%) in optB88-vdW and 0.27 (30%) in RPBE. These are too few for a pass.", "A lower arrangement may exist. A fragment that is no step's reactant has seldom had such a start.", "Of 161 random states and tops on covered faces, a search twice as long from another seed found one lower by over 0.1 eV for 29 (18%), by 1.12 eV at most, and only a higher one for 25. It found one for 1 of the 2 that had none.", "In 14 random cases with no spin in the narrower cells, VASP's r²SCAN+rVV10 gave the saddles' heights over their two ends within 0.008 eV of this program's on average (1.0% of their mean size), and 0.04 eV at worst."], "outcome": "The top is a saddle that was converged on DFT's forces, with a negative curvature along its mode. DFT relaxations from its two sides gave the structures before and after it. Those could stop at 0.05 eV/Å, so either may be a shelf and no true minimum. It's the highest point of a path of several stages, not all of which DFT followed. The reactants are still whole on both sides of this saddle, so it only changes how they're bound. A further search went on from there towards the products, and its top lies 0.06 eV lower in rev-vdW-DF2.", "top_above_the_reactants_eV": {"covered": {"rev-vdW-DF2": 1.52, "r²SCAN+rVV10": 1.73, "optB88-vdW": 1.4, "RPBE": 2.23, "range": "0.83 eV, 48% of their mean size (0.33 eV without RPBE)"}, "clean": {"rev-vdW-DF2": 0.47, "r²SCAN+rVV10": 0.49, "optB88-vdW": 0.49, "RPBE": 0.69}}, "top_above_the_free_molecule_eV": {"covered": {"rev-vdW-DF2": 1.08, "r²SCAN+rVV10": 1.26, "optB88-vdW": 0.8, "RPBE": 2.53, "range": "1.73 eV, 122% of their mean size (0.46 eV without RPBE)", "signs": "agree"}, "clean": {"rev-vdW-DF2": 0.1, "r²SCAN+rVV10": 0.07, "optB88-vdW": 0.0, "RPBE": 0.92}}, "top_above_the_products_eV": {"covered": {"rev-vdW-DF2": 2.3, "r²SCAN+rVV10": 2.55, "optB88-vdW": 2.45, "RPBE": 2.78, "range": "0.48 eV, 19% of their mean size (0.25 eV without RPBE)"}, "clean": {"rev-vdW-DF2": 1.85, "r²SCAN+rVV10": 2.12, "optB88-vdW": 1.81, "RPBE": 1.98}}, "reaction_energy_eV": {"covered": {"rev-vdW-DF2": -0.78, "r²SCAN+rVV10": -0.81, "optB88-vdW": -1.05, "RPBE": -0.55, "range": "0.50 eV, 63% of their mean size (0.27 eV without RPBE)", "signs": "agree"}, "clean": {"rev-vdW-DF2": -1.38, "r²SCAN+rVV10": -1.63, "optB88-vdW": -1.32, "RPBE": -1.29}}, "rise_of_the_top_from_the_clean_face_eV": {"rev-vdW-DF2": 0.98, "r²SCAN+rVV10": 1.19, "optB88-vdW": 0.8, "RPBE": 1.62, "range": "0.82 eV, 71% of their mean size (0.39 eV without RPBE)", "signs": "agree"}, "rates": {"about": "By transition-state theory, at kT/h over the highest in free energy of the top and the two sides, with no tunnelling, diffusion or count of equivalent paths. Where two fragments meet, a constant is per site, and is to be multiplied by both coverages. The adsorbate's atoms vibrate harmonically on a rigid slab, with imaginary modes and those under 50 cm⁻¹ raised to that, which understates the entropy of what is loosely bound. They leave out the layer's own vibrations and the entropy of its arrangements.", "°C": [200, 300, 400], "forward": {"rev-vdW-DF2_zero_point_change_to_the_top_eV": -0.03, "rev-vdW-DF2_prefactor_over_the_top_at_300_°C_per_s": "2.0e+11", "log10_rate_constant_per_s": {"rev-vdW-DF2": [-4.6, -1.8, 0.1], "r²SCAN+rVV10": [-6.9, -3.7, -1.4], "optB88-vdW": [-3.3, -0.8, 1.0], "RPBE": [-12.2, -8.1, -5.2], "range": [8.9, 7.3, 6.2], "range_without_RPBE": [3.6, 2.9, 2.4]}}, "backward": {"rev-vdW-DF2_zero_point_change_to_the_top_eV": -0.01, "rev-vdW-DF2_prefactor_over_the_top_at_300_°C_per_s": "8.1e+11", "log10_rate_constant_per_s": {"rev-vdW-DF2": [-12.5, -8.2, -5.2], "r²SCAN+rVV10": [-15.1, -10.4, -7.1], "optB88-vdW": [-14.1, -9.6, -6.4], "RPBE": [-17.6, -12.5, -8.8], "range": [5.1, 4.3, 3.6], "range_without_RPBE": [2.6, 2.2, 1.9]}}, "from_the_gas": {"about": "Of an ideal gas that is trapped at every collision, and then either leaves or takes this step, on 15 sites a nm². It assumes a free way to where the path begins, which may be a ready hole in the layer, so the real chance may be orders of magnitude lower.", "collisions_per_site_and_s_at_10_Pa": [6900.0, 6300.0, 5800.0], "log10_chance_per_collision_if_the_way_in_is_free": {"rev-vdW-DF2": [-16.6, -14.5, -12.9], "r²SCAN+rVV10": [-18.6, -16.0, -14.2], "optB88-vdW": [-13.7, -12.0, -10.8], "RPBE": [-32.1, -27.2, -23.8], "range": [18.4, 15.2, 13.0], "range_without_RPBE": [4.9, 4.0, 3.4]}}}, "in_rev-vdW-DF2": {"apart": {"SiHCl3*": "it lies clear of the slab", "Cl*": "Cl to 1 Si", "SiHCl2*": "Si to 1 Si"}, "along_the_path": {"before": {"eV_against_the_top_on_the_structures_mesh": -1.24, "parting_Si2–Cl4_Å": 2.05, "bonded": "it lies clear of the slab"}, "top": {"eV_against_the_top_on_the_structures_mesh": 0.0, "parting_Si2–Cl4_Å": 2.15, "bonded": "Si to 1 Pt"}, "after": {"eV_against_the_top_on_the_structures_mesh": -0.1, "parting_Si2–Cl4_Å": 2.31, "bonded": "Si to 1 Pt"}}, "at_the_top": {"bonds_to_the_slab_Å": {"Si2–Pt(s)": [2.98]}, "own_bonds_Å": {"Cl1–Si2": 2.14, "Si2–H3": 1.5, "Si2–Cl4": 2.15, "Si2–Cl5": 2.1}, "bader_charge_e": -0.35, "bader_charges_e": {"Cl1": -0.72, "Si2": 2.44, "H3": -0.61, "Cl4": -0.72, "Cl5": -0.74}, "work_function_eV": {"the_layer_alone": 4.15, "with_it": 4.56}, "wavenumbers_cm-1": "95i 65 84 88 95 122 174 198 213 333 401 465 735 810 2014", "to_the_nearest_spectators_Å": ["Cl1–H(l) 2.27", "Cl4–H(l) 2.49", "Cl1–H(l) 2.55"], "structure_Å": "Cl1 0.00 0.00 3.92; Si2 1.01 -0.73 2.18; H3 1.63 0.58 1.78; Cl4 -0.09 -2.59 2.17; Cl5 2.79 -1.48 3.00; Pt(s) -0.01 -0.39 -0.60; H(l) -0.08 1.82 2.57; H(l) 1.74 -4.26 2.48; H(l) -2.06 -0.51 2.50"}}, "notes": ["On the clean face, the saddle's mode hardly changes the reacting Si–Cl distance, so it's mainly another motion, such as a turn, a slide or an approach to the slab.", "In RPBE the reactant lies above the free molecule at this structure, so barriers and rates from that state mean little there."], "run_times": ["a search for a fragment's layers with the learned potential PET-MAD (208 atoms): 12,442 s on 16 vCPUs (AMD EPYC).", "anneals by molecular dynamics, and relaxations with a learned potential, and not DFT (144 atoms): 141 s on one shared H100.", "relaxations with a learned potential, and not DFT (144 atoms): 2 s on one shared H100.", "rev-vdW-DF2 relaxation of a slab in our DFT code, 5 runs (144 atoms): 504 to 776 s each on 16 vCPUs (AMD EPYC, Intel Xeon).", "rev-vdW-DF2 single point on a slab in our DFT code, with a search for lower electronic states, 3 runs (144 to 149 atoms): 88 to 1,106 s each on 16 vCPUs (AMD EPYC, Intel Xeon).", "a search for a fragment's poses with the learned potential PET-MAD (101 atoms): 455 s on 16 vCPUs (AMD EPYC).", "a search for a step's saddles with the learned potential PET-MAD, 3 runs (101 to 149 atoms): 1,702 to 4,878 s each on 16 vCPUs (AMD EPYC, Intel Xeon).", "a search for a fragment's poses among spectators with the learned potential PET-MAD (149 atoms): 964 s on 16 vCPUs (Intel Xeon).", "rev-vdW-DF2 search for a saddle and its ends in our DFT code, with the learned potential PET-MAD choosing the steps, 2 runs (149 atoms): 2,465 to 2,745 s each on 16 vCPUs (Intel Xeon).", "r²SCAN+rVV10 single point on a slab in our DFT code, with a search for lower electronic states, 2 runs (144 to 149 atoms): 264 to 433 s each on 16 vCPUs (AMD EPYC, Intel Xeon).", "optB88-vdW single point on a slab in our DFT code, with a search for lower electronic states, 2 runs (144 to 149 atoms): 92 to 123 s each on 16 vCPUs (AMD EPYC, Intel Xeon).", "RPBE single point on a slab in our DFT code, with a search for lower electronic states, 2 runs (144 to 149 atoms): 64 to 142 s each on 16 vCPUs (AMD EPYC, Intel Xeon).", "rev-vdW-DF2 force constants of an adsorbate by finite differences in our DFT code (149 atoms): 2,438 s on 16 vCPUs (Intel Xeon)."]}